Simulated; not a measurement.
{"formula": "Ho2Ge2O7", "space_group": "P4_12_12", "property": "large polarons", "method": {"name": "r²SCAN, by Fröhlich's model and Feynman's solution of it, from the band masses, the Born charges and the vibrations at Γ", "program": "our DFT code", "known_error": "In our tests on six simple semiconductors and halides, the electrons' coupling lay within 20% of the value that follows from measurements in five (listed by Devreese, arXiv:cond-mat/0004497) and was half of it in CuCl (whose measured phonon we took from memory), and holes, edges of d or f bands and compounds of Pb, Bi or Po weren't tested; none of those tests used our PAW files with 4f in the core."}, "notes": ["With 4f held in the core, the band edges are those of the other electrons, and the real crystal may have a 4f level between them.", "Masses are in electron masses, at the polar phonons' energy from each band edge, and α is the Fröhlich coupling. The model leaves out short-range forces, which can trap a carrier whatever its α.", "The remaining notes are on the crystal's structure and ground state.", "A real form can lie above another if it is made at high pressure or temperature. DFT can also misrank two forms, as r²SCAN puts rutile above anatase, and hcp Co above bcc.", "Ho is calculated as trivalent, with its 4f electrons held in the core, so their moment and levels are left out. Its PAW file is pslibrary's, regenerated with an added f projector that was set by agreement with VASP.", "The gap in r²SCAN is usually too narrow, but the 4f levels that are left out, above all Pr's and Tb's, can really lie inside a wide gap, and make the real one narrower still."], "structure": {"cell": {"a": 6.778, "c": 12.351}, "sites": [["Ho", "8b", 0.1259, 0.3538, 0.1146], ["Ge", "8b", 0.1001, 0.1518, 0.631], ["O", "4a", 0.804, 0.804, 0], ["O", "8b", 0.0329, 0.0774, 0.8726], ["O", "8b", 0.0639, 0.6622, 0.1788], ["O", "8b", 0.1431, 0.3176, 0.2945]], "relaxed_in": "r²SCAN", "starting_structure": "a calculated one from the Materials Project"}, "values": {"electron_frohlich_coupling": 1.95, "electron_polaron_binding_meV": 124, "electron_polaron_mass_m_e": 0.65, "hole_frohlich_coupling": null, "hole_polaron_binding_meV": null, "hole_polaron_mass_m_e": null, "mean_longitudinal_polar_phonon_meV": 62}, "ground_state": {"method": "r²SCAN", "program": "our DFT code", "energy_above_hull_meV_per_atom": 12, "magnetic_order_without_4f_moments": "none"}, "notes_on_the_results": {"notes": ["ε∞ is 3.50 and ε₀ is 10.7, and 1/ε∞ − 1/ε₀, as a mean over directions, is 0.191. The longitudinal polar modes that screen most lie between 29 and 110 meV. One mean stands for them only roughly.", "Electrons, at Γ: the conductivity mass is 0.45, and α uses ⟨√m⟩² = 0.44. Summed over the polar modes, α is 1.95, and with a mean phonon of 62 meV the length √(ħ/2mω) is 11.8 Å. The polaron is bound by 124 meV, and its mass is 0.65.", "Holes, at Γ: the conductivity mass is 16, and α uses ⟨√m⟩² = 10, over 3 bands. Summed over the polar modes, α is 9.43, and with a mean phonon of 62 meV the length √(ħ/2mω) is 2.4 Å. The polaron is bound by 764 meV, and its mass is 1600. With the band's anisotropy, the coupling adds to the polaron's mass, to first order, as α = 10.94 would in a round band. The bands' mixing, which is left out, would make the polaron heavier. By direction and band, the masses run from about 5.4 to 62 or more, so one mass stands for them only roughly. The polaron's binding and mass are unsure, since so strongly coupled a carrier may well trap itself and hop, which a large polaron's model doesn't describe. Many carriers would lie further from the edge than the band was followed, so the conductivity mass and the polaron's mass are rough. None of these numbers for the holes counts as a value, since in some directions their band turns back short of the energy at which its mass is fitted, so that the fitted masses jump from one direction to the next.", "Each band within 0.12 eV of an edge is calculated out to 0.4 Å⁻¹ from it, and interpolated smoothly between the calculated directions. The conductivity mass is from the carriers' mean squared speed in those bands, by Boltzmann's weights. Their kT is set to two fifths of the phonons' energy, so that a parabolic band's current would be carried at that energy.", "For the coupling and the range of masses, a band is taken as a parabola in each direction, which understates α and the polaron's mass where it flattens further out. Where it doesn't reach the phonons' energy, the parabola is fitted where it comes nearest to that, and is rough. In the coupling, a split-off band counts by its Boltzmann factor at 300 K, or is left out if it's over 0.04 eV away and flat in some direction. A polaron's mass is the conductivity mass times the factor that Feynman's whole solution gives for the ellipsoid that best fits its band.", "The remaining notes are on the crystal's structure and ground state.", "The crystal lies 12 meV per atom above another structure of this formula, one from the Materials Project in space group Fd-3m."]}, "run_times": {"this_property": ["Our DFT code, r²SCAN DFPT Γ-point phonons, permittivity and Born charges with their ground state (44 atoms, 16 k-points, 72-point k-mesh for the field's response in a reduced basis): 37 min on 16 vCPUs (Intel Xeon).", "Our DFT code, r²SCAN single point with band energies (44 atoms, 16 k-points, bands at 49 k-points): 57 s on 16 vCPUs (Intel Xeon).", "Together these used 10 vCPU-hours."]}}